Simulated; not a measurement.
{"formula": "CuCo4FeSe8", "space_group": "F-43m", "property": "band gap", "method": {"name": "HSE06, without phonons or spin–orbit coupling", "program": "dft", "known_error": "In our tests on 44 magnetic insulators of 3d metals, HSE06 missed the measured gap, mostly an edge of absorption, by 0.7 eV on average, and was usually too wide."}, "notes": ["Whether the gap is direct is judged in the zone of the magnetic cell, which is twice as large as the crystal's primitive cell and folds its bands.", "If this gap lies between the filled and the empty d levels of Co, HSE06 may overstate it, since in pyrite it sets such levels over 1 eV farther apart than GW does (Zhang and Jiang, 2021, Front. Chem. 9, 747972).", "HSE06 can open a false gap in a magnetic chalcogenide, pnictide or intermetallic compound of V, Cr, Fe, Co or Ni that is really a metal, or make a real gap far too wide: in one of our tests three times the measured one.", "The remaining notes are on the crystal's structure and ground state.", "r²SCAN's large moments can open a gap in a chalcogenide or pnictide of Fe, Co or Ni that is really a metal, as FeSe is, though a real gap may also be over twice as wide.", "r²SCAN can choose the wrong magnetic order, or give one to a crystal that really has none."], "caution": "The crystal's structure or ground state is in some doubt; see the notes after the results.", "structure": {"cell": {"a": 10.016}, "sites": [["Cu", "4a", 0, 0, 0], ["Co", "16e", 0.6268, 0.6268, 0.6268], ["Fe", "4c", 0.25, 0.25, 0.25], ["Se", "16e", 0.3865, 0.3865, 0.3865], ["Se", "16e", 0.862, 0.862, 0.862]], "relaxed_in": "r²SCAN", "starting_structure": "a calculated one, made by putting other elements into a structure from the Materials Project or the Crystallography Open Database and relaxing it with the learned potential PET-OMat"}, "values": {"band_gap_eV": 0.75, "gap_type": "indirect", "least_direct_gap_eV": 1.12}, "ground_state": {"method": "r²SCAN", "program": "dft", "energy_above_hull_meV_per_atom": 10, "band_gap_eV": 0.41, "magnetic_order": "antiferromagnetic", "kind_of_order_is_decided_in_this_method": false}, "notes_on_the_results": {"notes": ["The remaining notes are on the crystal's structure and ground state.", "The magnetic order is undecided, since the states that were compared may fill their orbitals differently."]}, "run_times": {"this_property": ["HSE06 single point with band energies (28 atoms, 16 k-points, bands at 3 k-points, spin-polarised): 3.5 min on 32 vCPUs (Intel Xeon).", "PBEsol+U single point, 6 runs (28 atoms, 4 k-points, spin-polarised): 2.9 to 17 min each on 4 vCPUs (Intel Xeon), summing to 73 min.", "PBEsol+U search for the lowest filling of the orbitals (28 atoms, 4 k-points, spin-polarised, light settings): 5.5 min on 16 vCPUs (AMD EPYC).", "PBEsol+U single point (28 atoms, 4 k-points, spin-polarised): 36 s on 4 vCPUs (Intel Xeon).", "PBEsol+U single point, with its SCF unconverged (28 atoms, 4 k-points, spin-polarised): 2.5 min on 4 vCPUs (Intel Xeon).", "HSE06 single point with band energies (28 atoms, 16 k-points, bands at 3 k-points, spin-polarised): 25 min on 32 vCPUs (Intel Xeon).", "Together these used 22 vCPU-hours."]}}